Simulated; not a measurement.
{"formula": "CuZnAl4", "space_group": "I4_1/amd", "property": "optical response and colour of a metal", "method": {"name": "r²SCAN", "program": "dft", "known_error": "In our tests on 21 metals, its reflectance near 633 nm missed the measured one by 4 percentage points in the median, but by 19 to 28 in copper, TiN and AuAl₂, and in an earlier test by 38 in VN."}, "notes": ["The spectrum is that of independent particles, without local fields or spin–orbit coupling. The free electrons' damping isn't calculated, but taken as 0.1 eV. The transitions between bands are smeared by 0.1 eV, and their lifetimes, which would smooth peaks and dips, are left out.", "A reflectance is a flat surface's at normal incidence, and the colour is that of its mirror reflection in daylight. They and ε are means over polarisations. The film is free-standing and has that mean ε, and the sunlight is AM1.5G. The sphere is far smaller than the wavelength, and a value for a range is a mean over photon energy.", "The lowest plasmon is taken as the first energy at which ε₁ rises through zero with an ε₂ under 2, or under 5 if that zero is sharp. The strongest peak of energy loss can lie far higher. Over 8 eV ε₁ often grazes zero, so the plasmon can be many eV wide, and another zero could have counted. Its energy hasn't been tested against measurement."], "values": {"unscreened_plasma_energy_of_free_electrons_eV": 6.62, "polarisation_of_plasmon_and_onset": "none, as they are those of the mean ε", "lowest_plasmon_eV": 15.28, "interband_onset_eV": null, "reflectance_percent": {"450 nm": 76, "550 nm": 57, "633 nm": 43, "650 nm": 41}, "permittivity_at_633_nm": {"ε1": 18, "ε2": 11}, "interband_ε2": {"0.5 eV": 23, "0.75 eV": 26, "1 eV": 10, "1.25 eV": 5.6, "1.5 eV": 8.9, "2 eV": 12, "3 eV": 23, "5 eV": 4.5}, "colour_CIELAB": {"L*": 80, "a*": -6, "b*": -16, "C*": 18}, "sunlight_absorbed_by_an_opaque_piece_percent": 37, "daylight_through_a_10_nm_film_percent": 14, "width_of_hyperbolic_range_eV": 0.0, "absorption_of_a_small_sphere_in_water_um2_per_um3": {"400 to 700 nm": 4.9, "700 to 1350 nm": 8.4}, "mean_interband_ε2_from_800_to_2500_nm": 14}, "structure": {"origin_choice": 2, "cell": {"a": 5.828, "c": 11.593}, "sites": [["Cu", "4a", 0, 0.75, 0.125], ["Zn", "4b", 0, 0.25, 0.375], ["Al", "16f", 0.2403, 0, 0]], "relaxed_in": "r²SCAN", "starting_structure": "a guess, made by putting other elements into another crystal's structure, and relaxing or resizing it with learned potentials"}, "ground_state": {"method": "r²SCAN", "program": "dft", "energy_above_hull_meV_per_atom": 5, "magnetic_order": "none"}, "notes_on_the_results": {"notes": ["The free electrons' plasma energy is 6.62 eV (6.6 across c and 6.7 along c). The mean ε₁ first rises through zero at 1.49 eV, but with an ε₂ of 10 that is too damped to count as a plasmon. The lowest zero that is sharp, or has little loss, is the plasmon at 15.28 eV.", "Up to 8 eV, the mean ε₂ of the transitions between bands has a local peak of 73 at 2.5 eV. It is already over 1 at 0.3 eV, the lowest energy that is looked at, so no onset is given. A clear window, in which it stays under 1 just above the plasmon, is looked for only where the plasmon lies under 5 eV.", "Between 0.5 and 5 eV, a small sphere of it in water absorbs with its most prominent peak at 1.35 eV, where its cross-section for each volume is 16 μm² per μm³ and ε is −4.6 + 8.4i. By 5 eV that cross-section has risen further, to 61. The sphere's plasmon needs ε₁ near −3.5 and a small ε₂."]}, "run_times": {"this_property": ["r²SCAN single point with independent-particle optics (12 atoms, 392 k-points, 196-point k-mesh for the optics, 105 bands, k·p interpolation between the k-points): 59 s on 4 vCPUs (AMD EPYC)."]}}